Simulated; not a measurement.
{"formula": "K3Pr2HoO6", "space_group": "C2/m", "property": "relaxed structure and formation energy", "method": {"name": "r²SCAN", "program": "our DFT code", "known_error": "On compounds of trivalent lanthanides with 4f in the core in our tests, it missed measured volumes by 1.5% and five formation enthalpies by 0.1 eV per atom on average. Its competing phases and elements may have used any of our builds. Put on one zero, their energies agreed within 0.13 meV per atom in nine of ten, but about one magnetic run in fifty ended in another state."}, "notes": ["A learned potential took the relaxation's first steps, and DFT finished it. No distortion of lower symmetry was looked for, except any that an order of spins or orbitals brings, so the crystal may be unstable against one.", "The hull is built from a list of measured and predicted phases of these elements, in the same method. Most of those were relaxed by a learned potential and then loosely by DFT, which in a few left the potential's cell as it was.", "A label such as K1 counts that element's sites, in the structure's order.", "The formation energy is relative to bcc K, double hcp Pr, hcp Ho (taken without spin, though weak 5d moments would lower that metal by about 20 meV per atom in r²SCAN with 4f frozen) and O₂ molecules.", "Our list of phases has no other structure of this formula, so none was compared.", "Pr and Ho are calculated as trivalent, with their 4f electrons held in the core, so those moments and levels are left out. Their PAW files are pslibrary's, regenerated with an added f projector that was set by agreement with VASP.", "Holding 4f in the core leaves false steps in formation energy from one lanthanide to the next. In our tests against measurement, and relative to La₂O₃, the sesquioxides in plain r²SCAN are bound too weakly by 0.4 eV for each Pr, 0.25 for Nd and 0.1 for Sm, and too strongly by up to 0.1 for Tb to Er and 0.2 for Tm. Gd's and Lu's, with 4f in the valence, are 0.15 and 0.2 too weak on that scale. The steps are smaller in alloys. The energy above the hull mostly cancels these steps. A frozen 4f shell overstates the lanthanides' contraction. In our r²SCAN tests against measured cells, insulators' volumes were typically 2% too large with Pr or Nd and 1 to 2% too small with Dy to Tm, against 0.5% too large with Y, La or Lu. Pr's filled 4f level can really lie above the anions' bands, and narrow the gap greatly. Pr₂O₃'s measured optical gap is 3.9 eV (quoted by Boust et al., arXiv:2110.00400), while in our test HSE06 gave 5.3 with Pr's 4f shell frozen.", "The gap in r²SCAN is usually too narrow, unless a real 4f level lies inside it."], "values": {"formation_energy_eV_per_atom": -2.867, "energy_above_hull_meV_per_atom": 10, "band_gap_eV": 4.15, "gap_is_direct": false, "least_direct_gap_eV": 4.21, "density_g_per_cm3": 5.26, "volume_Å3_per_atom": 17.36, "magnetic_order_without_4f_moments": "none", "dimensions_of_bonding": 3, "is_polar": false, "nearest_neighbours_Å": {"Ho–O": 2.31, "Pr–O": 2.43, "K–O": 2.77}, "neighbours": {"K1": "6 O (4 at 2.79 and 2 at 2.90 Å) [KO₆ octahedron, angles 76 to 104°]", "K2": "6 O (2 at 2.77, 2 at 2.79 and 2 at 2.92 Å) [KO₆ octahedron, angles 76 to 103°]", "Pr": "6 O at 2.43 Å [PrO₆ octahedron, angles 79 to 98°]", "Ho": "6 O at 2.31 Å [HoO₆ octahedron, angles 84 to 96°]", "O1": "1 Ho at 2.31 Å, 2 Pr at 2.43 Å and 3 K (2 at 2.77 and 1 at 2.90 Å)", "O2": "1 Ho at 2.31 Å, 2 Pr at 2.43 Å and 3 K (2 at 2.79 and 1 at 2.92 Å)"}, "shortest_distances_of_other_pairs_Å": {"K–K": 3.52, "Pr–Pr": 3.58, "Pr–Ho": 3.59, "K–Ho": 3.72, "K–Pr": 3.74}, "lowest_mixture_of_other_formulas": [{"formula": "KPrO2", "space_group": "R-3m", "share_of_atoms": 0.667, "formation_energy_eV_per_atom": -2.785, "structure_is_from": "the Materials Project"}, {"formula": "KHoO2", "space_group": "R-3m", "share_of_atoms": 0.333, "formation_energy_eV_per_atom": -3.06, "structure_is_from": "the Materials Project"}], "energy_above_that_mixture_meV_per_atom": 10}, "structure": {"cell": {"a": 6.211, "b": 10.76, "c": 6.567, "beta": 108.35}, "sites": [["K", "2a", 0, 0, 0], ["K", "4g", 0, 0.3365, 0], ["Pr", "4h", 0, 0.1668, 0.5], ["Ho", "2d", 0, 0.5, 0.5], ["O", "4i", 0.2453, 0, 0.6907], ["O", "8j", 0.2228, 0.3409, 0.6915]], "relaxed_in": "r²SCAN", "before_relaxation": {"source": "a calculated one from the Alexandria database", "space_group": "C2/m", "cell": {"a": 6.249, "b": 10.827, "c": 6.638, "beta": 108.28}, "sites": [["K", "2a", 0, 0, 0], ["K", "4g", 0, 0.3364, 0], ["Pr", "4h", 0, 0.1668, 0.5], ["Ho", "2d", 0, 0.5, 0.5], ["O", "4i", 0.2431, 0, 0.6889], ["O", "8j", 0.2231, 0.3401, 0.6896]]}}, "notes_on_the_results": {"notes": ["Through its 6 O, Pr shares edges with 3 Pr and 3 Ho. Through its 6 O, Ho shares edges with 6 Pr. That count leaves out K.", "No moments survive from a start with parallel spins.", "The band gap is indirect, from Γ to the zone-boundary point k = (0, 1, 0). The least direct gap lies at the zone-boundary point k = (0, 1, 0). Here k is in the reciprocal axes of the conventional cell."]}, "run_times": {"relaxation_and_ground_state": ["The learned potential PET-OMat, first guess at the structure, which DFT may not use (12 atoms): 8 s on 4 vCPUs (AMD EPYC).", "Our DFT code, r²SCAN single point, 2 runs (12 atoms): 15 s (45 k-points, spin-polarised) and 30 s (192 k-points) on 4 vCPUs (Intel Xeon).", "Our DFT code, r²SCAN relaxation (12 atoms, 45 k-points, 5 steps): 18 s on 4 vCPUs (Intel Xeon).", "Our DFT code, r²SCAN single point with band energies (12 atoms, 45 k-points, bands at 118 k-points): 14 s on 16 vCPUs (Intel Xeon).", "Our DFT code, r²SCAN single point with band energies, 2 runs (12 atoms, 45 k-points): 17 s (bands at 27 k-points) and 26 s (bands at 59 k-points) on 4 vCPUs (Intel Xeon).", "Together these used 11 vCPU-minutes."]}}